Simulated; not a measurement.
{"material": "amorphous Zr₅₇Al₃₂Nb₁₁ oxide", "nominal_atomic_percent": {"Al": 11.05, "Nb": 3.8, "O": 65.46, "Zr": 19.69}, "how_its_cells_were_made": "The learned potential PET-MAD-S 1.6 cooled 6 melts of about 101 atoms (starting temperature 3600 to 3900 K) at 78 to 86 K/ps, with its pressure corrected to DFT's, to 45% of their starting temperature, and then to 300 K in a few ps. VASP, in r²SCAN+rVV10 without spin, then relaxed each glass's atoms and volume at 0 K. Springs kept the hot anions from pairing. So fast a quench leaves more disorder than a real glass has, and the composition may really crystallise or unmix.", "cell": "Number 1 of 6. One cell's values scatter about the glass's.", "atoms_in_the_cell": {"Al": 12, "Nb": 4, "O": 68, "Zr": 20}, "structure": {"method": "A learned potential's quench, last relaxed in r²SCAN+rVV10 by our DFT code.", "cubic_cell_side_angstrom": 10.631, "positions_angstrom": {"Al": [[9.73, 10.08, 0.36], [1.88, 7.18, 4.66], [10.5, 1.82, 9.06], [3.03, 4.64, 9.43], [10.18, 5.58, 5.06], [6.69, 9.36, 6.09], [3.71, 9.13, 5.0], [9.43, 8.55, 4.7], [7.0, 7.8, 3.53], [7.66, 1.55, 10.32], [7.3, 4.28, 10.08], [4.28, 7.12, 7.33]], "Nb": [[10.01, 8.46, 8.04], [9.34, 3.74, 2.0], [1.15, 2.06, 1.22], [3.92, 1.09, 2.32]], "O": [[0.03, 6.97, 9.47], [0.14, 0.89, 0.1], [0.98, 3.82, 1.99], [8.51, 2.32, 5.26], [6.18, 5.55, 9.28], [9.68, 5.29, 0.88], [9.77, 10.24, 3.99], [6.75, 6.01, 4.09], [5.12, 8.09, 4.15], [6.51, 2.77, 9.49], [2.08, 9.24, 10.21], [8.75, 1.4, 8.89], [6.64, 4.79, 1.04], [3.67, 6.17, 8.74], [1.31, 8.21, 7.79], [9.94, 9.24, 6.34], [8.74, 5.6, 6.05], [7.71, 8.33, 5.15], [10.12, 9.83, 9.2], [4.14, 10.01, 1.53], [6.43, 7.52, 1.8], [10.0, 2.0, 2.42], [8.41, 7.56, 8.14], [3.99, 0.36, 8.72], [1.27, 1.27, 8.11], [8.59, 8.61, 0.39], [1.7, 4.59, 8.18], [3.91, 3.31, 8.66], [3.5, 2.98, 2.68], [4.65, 5.49, 2.47], [3.52, 0.26, 4.14], [5.76, 8.26, 10.13], [1.75, 5.44, 10.47], [9.4, 4.78, 3.67], [8.27, 0.43, 1.0], [2.29, 8.71, 3.79], [3.39, 7.23, 0.82], [8.42, 3.07, 0.4], [5.61, 1.45, 3.38], [3.29, 7.43, 5.8], [2.91, 1.74, 0.46], [3.69, 8.55, 8.25], [0.15, 7.24, 4.89], [0.5, 3.1, 10.25], [4.94, 9.91, 6.08], [5.97, 7.86, 7.26], [8.9, 7.64, 3.13], [5.56, 3.77, 4.65], [8.56, 4.97, 9.0], [3.99, 4.54, 0.34], [0.89, 4.69, 5.59], [6.27, 0.26, 10.06], [7.08, 0.39, 5.27], [5.04, 5.67, 6.51], [0.19, 9.18, 1.44], [1.81, 0.55, 2.42], [5.76, 1.79, 7.07], [0.87, 1.8, 5.17], [3.51, 2.65, 6.04], [7.63, 3.08, 2.93], [2.27, 10.02, 6.07], [7.21, 10.2, 7.59], [2.68, 5.87, 3.84], [10.23, 3.18, 7.8], [7.06, 3.91, 6.88], [1.18, 6.97, 1.95], [7.14, 9.74, 2.95], [5.39, 1.97, 1.13]], "Zr": [[2.21, 10.13, 8.12], [8.14, 0.85, 3.5], [5.35, 6.37, 0.46], [2.25, 8.87, 1.6], [1.33, 3.13, 6.67], [4.67, 1.87, 9.86], [9.85, 7.3, 1.43], [4.72, 6.13, 4.44], [5.56, 3.61, 2.41], [7.78, 1.61, 7.03], [7.64, 4.22, 4.86], [4.94, 1.22, 5.27], [6.79, 9.39, 0.97], [5.52, 9.54, 8.61], [2.57, 5.29, 1.82], [1.17, 0.11, 4.48], [4.96, 3.7, 6.98], [10.57, 4.83, 9.32], [7.32, 6.03, 7.62], [2.14, 7.34, 9.51]]}}, "density": {"method": "The volume that VASP's r²SCAN+rVV10 gave after the learned potential's quench.", "known_error": "It was 4% from the measured density (root mean square) in 45 oxide glasses and dense films.", "g_per_cm3": 4.99}, "thermal_conductivity": {"method": "Calculated by the harmonic theory of Allen and Feldman, in r²SCAN+rVV10 without spin, by our plane-wave PAW DFT code. That relaxed the cell's atoms again at its volume, to 0.003 eV/Å, and found its force constants by perturbation theory, at 500 eV and Γ. They were interpolated to 4×4×4 wavevectors, with the long-ranged forces of the Born charges. A mode's diffusivity sums its couplings to the others by the heat flux, and we gave that sum's delta function a Gaussian's standard deviation of 1.2 meV, which is four spacings of the lower half of the modes. The modes have Bose–Einstein statistics, and the structure is frozen at every temperature. Anharmonicity, the long free paths of sound waves, any electrons' heat and a film's interfaces are left out.", "known_error": "It usually reads low, and it failed its check on films. For about 55 bulk oxide glasses at room temperature, it gave a median 0.8 of the measured value, and 0.65 to 1.1 for eight in ten. About a quarter of those were measured as diffusivities, which we multiplied by our own heat capacities. For 19 oxide and nitride films the median was 0.8 too, but that range was 0.5 to 1.6, and it predicted the changes between one laboratory's films no better than assuming none. In–Zn and In–Ga–Zn oxides read 0.45 to 0.75, and no oxide of Hf or Zr could be checked. Other temperatures are nearly unchecked, and the cold values can be much lower still, as Si₃N₄'s was at 100 K.", "at_300_k_w_per_m_k": 1.04, "along_x_y_and_z_at_300_k_w_per_m_k": [0.99, 1.11, 1.03], "by_temperature_w_per_m_k": {"100 K": 0.451, "150 K": 0.668, "200 K": 0.834, "250 K": 0.956, "300 K": 1.04, "400 K": 1.15, "500 K": 1.22, "600 K": 1.26}}, "dielectric_response": {"method": "Perturbation theory in r²SCAN+rVV10 by our DFT code, on a shifted 2×2×2 mesh, with the ions' part from the harmonic modes at Γ. One soft mode can dominate that part in a cell.", "known_error": "These weren't themselves checked against measurements. In 356 oxide cells both constants were a median 2% above those of a method in VASP, whose static constant erred by about 25% against measured oxides. That one was 1.6 to 1.8 times too high for five of nine films with much La or Zr, and only 0.4 to 0.6 of the four highest measured constants, those of Nb₂O₅, SrTa₂O₆, LaLuO₃ and a bismuth borate.", "electronic_dielectric_constant": 4.34, "static_dielectric_constant": 20.9, "mean_born_charges_e": {"Al": 3.11, "Nb": 5.58, "O": -2.35, "Zr": 5.02}}, "run_times": ["r²SCAN+rVV10 relaxation, perturbation theory with a field and Allen–Feldman sums in our DFT code (104 atoms): 434 s on 16 vCPUs (AMD EPYC)."]}